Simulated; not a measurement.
{"formula": "ScRhPtAl", "space_group": "F-43m", "property": "plasma frequency and Fermi velocity", "method": {"name": "r²SCAN", "program": "The DFT code and BoltzTraP2 26.3.1", "known_error": "In our tests on 28 metals, its plasma frequencies missed the measured ones by 13% in the median and were mostly too high, most of all in the magnets Fe and FeSn, at 1.7 and 2.6 times the measured."}, "notes": ["BoltzTraP2 interpolated the bands from 120 irreducible k-points. The sums over the Fermi surface are at 300 K, without spin–orbit coupling. The plasma frequency is Drude's, unscreened. All electrons are taken to have one mean free path λ, which isn't calculated. Correlations that make electrons heavier are left out."], "structure": {"cell": {"a": 6.266}, "sites": [["Sc", "4a", 0, 0, 0], ["Rh", "4c", 0.25, 0.25, 0.25], ["Pt", "4d", 0.75, 0.75, 0.75], ["Al", "4b", 0.5, 0.5, 0.5]], "relaxed_in": "r²SCAN", "starting_structure": "a calculated one from the Alexandria database"}, "values": {"plasma_frequency_eV": 5.79, "rms_fermi_velocity_1e5_m_per_s": 5.39, "resistivity_times_mean_free_path_1e-16_ohm_m2": 8.47}, "ground_state": {"method": "r²SCAN", "program": "dft", "energy_above_hull_meV_per_atom": 96, "magnetic_order": "none"}, "notes_on_the_results": {"notes": ["On their own k-mesh, these sums have 0.68 states per eV and atom at the Fermi level."]}, "run_times": {"this_property": ["r²SCAN single point with band energies, 3 runs (4 atoms, 9×9×9 k-mesh): from 9 s (bands at 56 k-points) to 16 s (bands at 320 k-points) on 4 vCPUs (Intel Xeon), summing to 36 s.", "BoltzTraP2, band interpolation and Boltzmann transport, 2 runs (4 atoms, 3 bands): 9 s (56 irreducible k-points) and 10 s (120 irreducible k-points) on 4 vCPUs (Intel Xeon).", "Together these used 3.7 vCPU-minutes."]}}